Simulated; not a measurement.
{"material": "amorphous Si₁O₁.₇₁N₀.₁₉ on monolayer WSe₂", "family": "amorphous insulators on monolayer channels", "design": {"channel": "WSe2", "host": "Si", "guest": null, "share": 0.3, "nitrogen": 0.1}, "what": "one periodic stack of amorphous Si₁O₁.₇₁N₀.₁₉ and monolayer WSe₂, with two interfaces", "formula": "W12H8N10O85Se24Si48", "method": "A stack is periodic, with one perfect trigonal prismatic sheet of 12 formula units between the two faces of a film of the insulator. The film was melted and quenched alone by the learned potential PET-MAD, with every mass set to 25 u, and four hydrogens on each face, which extra anions balance (two H₂O in an oxide). Restraints kept it within 21 Å, the anions apart, and each hydrogen on an anion near its face. That potential, with D3's dispersion, laid the sheet on the film and set the stack's height. Then r²SCAN+rVV10 relaxed its atoms for up to about eight steps at Γ, and r²SCAN at one other k-point lined up the sheet and the film's middle by the potentials at their atoms. The insulator's edges are medians over 6 cells of the glass alone, which PET-MAD quenched and r²SCAN relaxed. They are from PBE0 with 1/ε∞ of exact exchange, in one snapshot of PET-MAD's zero-point and 300 K vibrations. The sheet is cut from the 2H crystal, as r²SCAN+rVV10 relaxes that. Its edges are the free sheet's in HSE06, each moved as spin–orbit coupling moves r²SCAN's. The code is our DFT code, but for the crystal, the spin–orbit shifts and the glass's ε∞, which are VASP's.", "check_against_measurements": {"summary": "This method failed its check, against 20 barriers for holes by photoemission on MoS₂ and WS₂ of one or more layers. A change of insulator was 1.31 eV off (root mean square), where 0.5 was allowed and predicting no change gives 1.28. The values were 1.0 eV off, and the worst, one each of TiO₂ and ZnO, 2.5 eV. Three changes of channel on silica were 0.95 eV off, against 0.57. Six conduction edges by internal photoemission were from 0.4 eV too low to 1.4 eV too high. These figures are from before hydrogen was tethered to the anions in the melt. The channel's gap, which the barrier for electrons subtracts, is unchecked, as are the density, the permittivity and the bonds.", "properties": {}}, "caveats": ["The barriers rest on the dipoles of the film's faces, which the potential and the assumed amount of hydrogen set, and the standard errors leave that out. The potential feels no long-range field, and nothing keeps a film unpolarised. So a stack's barriers are for the film's middle, between faces whose own can differ by 2 eV. An insulator that is grown on a sheet may meet it quite differently, and its screening of the sheet's gap isn't included.", "A stack has a gap if r²SCAN gives it over 0.3 eV at its one k-point. The others are averaged in, and the mean is unsound if they are the majority.", "By our own rule, a cell is partly crystallised if its cations' strongest Bragg peak is over half a perfect crystal's. Glassy ones have 0.15 to 0.4 of it, and some lie between.", "The hybrid's gaps of these glasses can miss those of real films by about 2 eV either way. Silica's is 9.9 eV against a measured 8.9 (Afanas'ev and Stesmans, 2000).", "The quick quench leaves defects in some films, such as molecules of water, or silicon with under four anions."], "against_photoemission": "This very pair wasn't compared. In the check's SiO₂ on multilayer WSe₂, the insulator's conduction edge over the channel's valence edge is 0.41 eV below one group's measured value. Nitrogen moves the valence edge, and this design may miss by another amount.", "this_stack": {"electron_barrier_ev": 3.006, "hole_barrier_ev": 3.777, "r2scan_gap_at_one_k_point_ev": 2.163}, "mean_of_all_stacks": {"electron_barrier_ev": 2.07, "hole_barrier_ev": 4.713, "percent_with_a_gap": 100.0}, "partly_crystallised": false, "strongest_bragg_peak_of_the_cations": 0.196, "closest_pair_across_without_hydrogen": {"atoms": "Se–O", "angstrom": 3.06}, "hydrogens_on_no_anion": 0, "oxygens_with_two_or_more_hydrogens": 1, "silicons_with_under_four_anions": 1, "quench_ps": 14.1, "structure_from_learned_potential": {"lattice_angstrom": [[11.424, 0.0, 0.0], [-5.712, 9.894, 0.0], [0.0, 0.0, 28.492]], "sites_fractional": [["W", 0.1539, 0.681, 0.0552], ["Se", 0.8217, 0.3498, 0.9977], ["Se", 0.8205, 0.3485, 0.1136], ["W", 0.3197, 0.0136, 0.0546], ["Se", 0.9876, 0.6814, 0.9966], ["Se", 0.9877, 0.682, 0.1136], ["W", 0.1546, 0.1809, 0.0551], ["Se", 0.8213, 0.8482, 0.9967], ["Se", 0.8216, 0.8484, 0.1133], ["W", 0.3209, 0.515, 0.0551], ["Se", 0.9877, 0.1817, 0.9972], ["Se", 0.9882, 0.1812, 0.1136], ["W", 0.4875, 0.848, 0.0552], ["Se", 0.1537, 0.5141, 0.9969], ["Se", 0.1545, 0.5147, 0.1138], ["W", 0.4876, 0.3487, 0.0547], ["Se", 0.1539, 0.0143, 0.9962], ["Se", 0.1543, 0.0143, 0.1135], ["W", 0.6545, 0.6817, 0.0552], ["Se", 0.3207, 0.3481, 0.9966], ["Se", 0.3211, 0.3483, 0.1133], ["W", 0.8213, 0.0148, 0.0553], ["Se", 0.4879, 0.6815, 0.9968], ["Se", 0.4878, 0.6814, 0.1136], ["W", 0.6549, 0.1816, 0.0551], ["Se", 0.3206, 0.8472, 0.9966], ["Se", 0.3206, 0.848, 0.1134], ["W", 0.821, 0.5157, 0.0554], ["Se", 0.4879, 0.1811, 0.9964], ["Se", 0.4868, 0.1808, 0.1122], ["W", 0.9881, 0.8483, 0.0549], ["Se", 0.6552, 0.5156, 0.9967], ["Se", 0.6536, 0.5147, 0.1134], ["W", 0.9879, 0.3482, 0.0556], ["Se", 0.6547, 0.0152, 0.9972], ["Se", 0.6546, 0.0149, 0.1135], ["Si", 0.1573, 0.7659, 0.6769], ["Si", 0.4385, 0.2348, 0.6229], ["O", 0.4312, 0.0307, 0.2865], ["Si", 0.8358, 0.7142, 0.7702], ["O", 0.3741, 0.1555, 0.4298], ["O", 0.1958, 0.0845, 0.7435], ["O", 0.649, 0.1727, 0.7581], ["O", 0.6665, 0.2517, 0.8349], ["O", 0.1695, 0.1235, 0.8293], ["O", 0.3085, 0.2383, 0.6438], ["Si", 0.8587, 0.4455, 0.3113], ["O", 0.3239, 0.7446, 0.4288], ["O", 0.7024, 0.1465, 0.2528], ["O", 0.8564, 0.4792, 0.5148], ["Si", 0.8614, 0.3682, 0.5489], ["O", 0.4184, 0.6404, 0.7043], ["O", 0.9706, 0.8629, 0.7764], ["Si", 0.219, 0.3579, 0.4328], ["O", 0.7122, 0.6656, 0.3088], ["O", 0.391, 0.9745, 0.3743], ["Si", 0.0976, 0.4943, 0.6803], ["O", 0.5047, 0.668, 0.2576], ["O", 0.4273, 0.5044, 0.6309], ["O", 0.8592, 0.6296, 0.7301], ["O", 0.9336, 0.0822, 0.6705], ["O", 0.1904, 0.4832, 0.4321], ["Si", 0.7002, 0.2791, 0.6464], ["Si", 0.385, 0.4359, 0.8272], ["Si", 0.3135, 0.6584, 0.8265], ["Si", 0.0752, 0.9318, 0.7329], ["O", 0.9805, 0.8626, 0.8964], ["O", 0.5417, 0.5257, 0.843], ["O", 0.369, 0.3254, 0.7876], ["O", 0.2276, 0.5565, 0.6371], ["Si", 0.7773, 0.254, 0.7948], ["O", 0.4507, 0.3267, 0.5773], ["O", 0.921, 0.1295, 0.2677], ["O", 0.1487, 0.8467, 0.7219], ["Si", 0.5993, 0.3582, 0.2703], ["O", 0.345, 0.3676, 0.4656], ["N", 0.799, 0.8112, 0.3918], ["O", 0.36, 0.5529, 0.8067], ["Si", 0.8322, 0.9905, 0.2959], ["O", 0.6071, 0.2063, 0.3966], ["O", 0.8232, 0.0386, 0.4342], ["Si", 0.0712, 0.6916, 0.3387], ["Si", 0.5356, 0.8227, 0.265], ["Si", 0.6348, 0.3482, 0.3716], ["Si", 0.6356, 0.8188, 0.5986], ["Si", 0.905, 0.9388, 0.6483], ["O", 0.5817, 0.8637, 0.404], ["O", 0.7008, 0.9894, 0.8869], ["O", 0.077, 0.2255, 0.4441], ["O", 0.9728, 0.7529, 0.3495], ["O", 0.9722, 0.898, 0.6901], ["O", 0.5313, 0.9828, 0.8234], ["O", 0.7747, 0.01, 0.345], ["O", 0.7449, 0.7904, 0.4819], ["Si", 0.0803, 0.4424, 0.7872], ["O", 0.2839, 0.3202, 0.3864], ["O", 0.9339, 0.0885, 0.5161], ["Si", 0.5428, 0.0658, 0.2466], ["O", 0.7566, 0.4164, 0.6788], ["Si", 0.6252, 0.6263, 0.2599], ["O", 0.7589, 0.4191, 0.2636], ["O", 0.9695, 0.9083, 0.6014], ["O", 0.1404, 0.8255, 0.6272], ["Si", 0.8176, 0.0974, 0.5447], ["Si", 0.1159, 0.4044, 0.5984], ["O", 0.7423, 0.8518, 0.6408], ["Si", 0.8678, 0.2355, 0.2599], ["Si", 0.741, 0.9277, 0.3941], ["O", 0.8217, 0.149, 0.8156], ["Si", 0.8723, 0.5721, 0.6787], ["O", 0.5051, 0.9152, 0.2261], ["N", 0.0284, 0.3475, 0.6521], ["O", 0.8727, 0.6612, 0.6334], ["O", 0.4862, 0.9951, 0.4555], ["Si", 0.5437, 0.1223, 0.8039], ["Si", 0.465, 0.086, 0.4157], ["O", 0.0988, 0.6261, 0.3845], ["N", 0.4076, 0.7612, 0.8719], ["Si", 0.9647, 0.6341, 0.4999], ["Si", 0.3955, 0.3084, 0.4213], ["Si", 0.3135, 0.6752, 0.7304], ["Si", 0.964, 0.0811, 0.4618], ["Si", 0.5705, 0.8863, 0.8538], ["Si", 0.1734, 0.617, 0.4315], ["N", 0.5336, 0.186, 0.6452], ["N", 0.6865, 0.9377, 0.5535], ["O", 0.7975, 0.6743, 0.827], ["O", 0.35, 0.7538, 0.78], ["Si", 0.475, 0.8488, 0.4447], ["Si", 0.6505, 0.669, 0.8184], ["Si", 0.3713, 0.9062, 0.3242], ["O", 0.9408, 0.322, 0.213], ["O", 0.0945, 0.6318, 0.4769], ["N", 0.1635, 0.5182, 0.7357], ["O", 0.3985, 0.1138, 0.7997], ["O", 0.9992, 0.7278, 0.5476], ["N", 0.5257, 0.2125, 0.2261], ["O", 0.1488, 0.5592, 0.8289], ["Si", 0.3972, 0.6199, 0.6478], ["O", 0.9032, 0.6923, 0.4604], ["Si", 0.9946, 0.7784, 0.6004], ["Si", 0.8472, 0.7753, 0.3391], ["O", 0.2688, 0.3547, 0.8677], ["Si", 0.1244, 0.2331, 0.8453], ["O", 0.9116, 0.9096, 0.3045], ["O", 0.774, 0.3432, 0.596], ["O", 0.5432, 0.2953, 0.3206], ["O", 0.0221, 0.4351, 0.5637], ["N", 0.2079, 0.3506, 0.5747], ["O", 0.8459, 0.2547, 0.9019], ["O", 0.8951, 0.3239, 0.306], ["Si", 0.2867, 0.1604, 0.7891], ["O", 0.0936, 0.3113, 0.8028], ["O", 0.5506, 0.4618, 0.2527], ["O", 0.6991, 0.8987, 0.2643], ["O", 0.7242, 0.6885, 0.2146], ["O", 0.6304, 0.795, 0.8319], ["O", 0.6818, 0.6899, 0.7614], ["N", 0.7917, 0.4572, 0.3602], ["Si", 0.8956, 0.1898, 0.6496], ["Si", 0.8375, 0.1306, 0.8715], ["N", 0.0325, 0.5974, 0.6762], ["O", 0.2133, 0.807, 0.3162], ["O", 0.8001, 0.221, 0.523], ["Si", 0.6389, 0.7995, 0.5159], ["O", 0.7623, 0.1876, 0.6685], ["O", 0.9172, 0.3903, 0.7815], ["O", 0.5494, 0.4006, 0.4035], ["O", 0.5069, 0.78, 0.4887], ["O", 0.2961, 0.7669, 0.6898], ["O", 0.4877, 0.7639, 0.6225], ["O", 0.61, 0.6987, 0.5607], ["O", 0.9949, 0.9573, 0.4547], ["O", 0.9894, 0.1497, 0.8773], ["Si", 0.3365, 0.3603, 0.6023], ["O", 0.8837, 0.155, 0.5949], ["Si", 0.8642, 0.8058, 0.4468], ["O", 0.0011, 0.5806, 0.2976], ["O", 0.4576, 0.8295, 0.3119], ["H", 0.5706, 0.2509, 0.1943], ["H", 0.9619, 0.4147, 0.2139], ["H", 0.775, 0.7854, 0.2129], ["H", 0.4259, 0.182, 0.2213], ["H", 0.0343, 0.9379, 0.876], ["H", 0.7713, 0.2699, 0.8954], ["H", 0.92, 0.7919, 0.8751], ["H", 0.3968, 0.7185, 0.904]]}, "structure_after_r2scan": {"lattice_angstrom": [[11.424, 0.0, 0.0], [-5.712, 9.894, 0.0], [0.0, 0.0, 28.492]], "sites_fractional": [["W", 0.0722, 0.6674, 0.0543], ["Se", 0.7395, 0.3351, 0.996], ["Se", 0.7384, 0.3343, 0.1126], ["W", 0.2379, 1.0, 0.054], ["Se", 0.9057, 0.6678, 0.9955], ["Se", 0.9061, 0.668, 0.113], ["W", 0.073, 0.167, 0.0547], ["Se", 0.7392, 0.8337, 0.9955], ["Se", 0.7392, 0.8348, 0.1128], ["W", 0.2384, 0.5005, 0.0546], ["Se", 0.9065, 0.1666, 0.9963], ["Se", 0.9052, 0.1659, 0.1129], ["W", 0.4055, 0.8351, 0.0543], ["Se", 0.072, 0.5003, 0.9957], ["Se", 0.0722, 0.5009, 0.1131], ["W", 0.4057, 0.3354, 0.0542], ["Se", 0.0722, 0.0012, 0.9955], ["Se", 0.0723, 0.0002, 0.1132], ["W", 0.5729, 0.6675, 0.0545], ["Se", 0.2384, 0.3343, 0.9958], ["Se", 0.2393, 0.3345, 0.1133], ["W", 0.7387, 0.0005, 0.0541], ["Se", 0.4055, 0.6674, 0.9963], ["Se", 0.4061, 0.6684, 0.113], ["W", 0.5719, 0.1677, 0.0539], ["Se", 0.2385, 0.8338, 0.9953], ["Se", 0.239, 0.8343, 0.1129], ["W", 0.7388, 0.5019, 0.0544], ["Se", 0.4049, 0.1678, 0.9955], ["Se", 0.4043, 0.1674, 0.1122], ["W", 0.9061, 0.8344, 0.0542], ["Se", 0.5726, 0.5014, 0.9955], ["Se", 0.5721, 0.501, 0.1132], ["W", 0.9059, 0.3336, 0.0545], ["Se", 0.5721, 0.0012, 0.9954], ["Se", 0.5726, 0.0021, 0.1125], ["Si", 0.1762, 0.7703, 0.6784], ["Si", 0.4642, 0.2463, 0.6238], ["O", 0.4387, 0.0263, 0.2832], ["Si", 0.8543, 0.7198, 0.7707], ["O", 0.3857, 0.1529, 0.4265], ["O", 0.216, 0.0914, 0.7452], ["O", 0.6718, 0.1744, 0.7592], ["O", 0.688, 0.2581, 0.8352], ["O", 0.1923, 0.1307, 0.8313], ["O", 0.3338, 0.2491, 0.6446], ["Si", 0.8751, 0.4458, 0.3105], ["O", 0.3402, 0.744, 0.4298], ["O", 0.7135, 0.1415, 0.2605], ["O", 0.8756, 0.4829, 0.5159], ["Si", 0.8838, 0.3735, 0.5499], ["O", 0.441, 0.6485, 0.7055], ["O", 0.9894, 0.8683, 0.7766], ["Si", 0.2318, 0.3562, 0.4308], ["O", 0.7284, 0.6655, 0.308], ["O", 0.4107, 0.9737, 0.3722], ["Si", 0.1181, 0.4994, 0.6819], ["O", 0.5242, 0.6684, 0.2553], ["O", 0.4514, 0.515, 0.632], ["O", 0.8753, 0.6341, 0.7304], ["O", 0.9529, 0.0854, 0.6711], ["O", 0.2051, 0.4827, 0.4317], ["Si", 0.7207, 0.2819, 0.6467], ["Si", 0.4074, 0.4433, 0.8288], ["Si", 0.3363, 0.6657, 0.828], ["Si", 0.0959, 0.9385, 0.7338], ["O", 0.0225, 0.8623, 0.8934], ["O", 0.5636, 0.5346, 0.8451], ["O", 0.3918, 0.3322, 0.7895], ["O", 0.2485, 0.5624, 0.6384], ["Si", 0.7994, 0.2576, 0.7962], ["O", 0.4778, 0.3404, 0.5787], ["O", 0.9372, 0.1299, 0.268], ["O", 0.1703, 0.8541, 0.7229], ["Si", 0.6169, 0.3562, 0.2679], ["O", 0.3561, 0.3624, 0.4634], ["N", 0.8121, 0.8091, 0.3919], ["O", 0.3822, 0.5597, 0.8077], ["Si", 0.8494, 0.9906, 0.2962], ["O", 0.6218, 0.2073, 0.3952], ["O", 0.8345, 0.0342, 0.4356], ["Si", 0.0857, 0.6915, 0.3388], ["Si", 0.5537, 0.8224, 0.2633], ["Si", 0.6481, 0.3473, 0.3693], ["Si", 0.6557, 0.8248, 0.5992], ["Si", 0.9252, 0.9425, 0.6489], ["O", 0.5955, 0.8643, 0.4031], ["O", 0.7228, 0.0018, 0.8903], ["O", 0.0886, 0.2244, 0.4412], ["O", 0.9876, 0.7523, 0.3508], ["O", 0.9941, 0.9035, 0.6905], ["O", 0.5531, 0.989, 0.8256], ["O", 0.7925, 0.0106, 0.3455], ["O", 0.7636, 0.7922, 0.4831], ["Si", 0.1031, 0.4482, 0.7889], ["O", 0.2956, 0.3195, 0.3841], ["O", 0.9571, 0.0928, 0.5158], ["Si", 0.5583, 0.0644, 0.2463], ["O", 0.7775, 0.4182, 0.6798], ["Si", 0.6441, 0.6262, 0.2584], ["O", 0.777, 0.4171, 0.2621], ["O", 0.9887, 0.9109, 0.6019], ["O", 0.1586, 0.8276, 0.6283], ["Si", 0.8432, 0.104, 0.5452], ["Si", 0.1387, 0.4114, 0.5998], ["O", 0.7623, 0.8544, 0.6413], ["Si", 0.88, 0.2331, 0.2612], ["Si", 0.755, 0.9262, 0.3941], ["O", 0.8439, 0.1536, 0.8177], ["Si", 0.8908, 0.5749, 0.6797], ["O", 0.526, 0.9169, 0.2245], ["N", 0.0499, 0.3527, 0.6535], ["O", 0.8916, 0.663, 0.6338], ["O", 0.5006, 0.9971, 0.4544], ["Si", 0.5657, 0.1274, 0.8048], ["Si", 0.4797, 0.0857, 0.4135], ["O", 0.1148, 0.6259, 0.3844], ["N", 0.4313, 0.7672, 0.8733], ["Si", 0.9832, 0.637, 0.5003], ["Si", 0.407, 0.3057, 0.4184], ["Si", 0.3351, 0.6808, 0.7318], ["Si", 0.9793, 0.081, 0.461], ["Si", 0.5945, 0.8951, 0.8568], ["Si", 0.1893, 0.6174, 0.4313], ["N", 0.5541, 0.1898, 0.645], ["N", 0.7115, 0.9445, 0.5544], ["O", 0.819, 0.6785, 0.8274], ["O", 0.3725, 0.7603, 0.7811], ["Si", 0.4915, 0.8514, 0.4444], ["Si", 0.6736, 0.6776, 0.8207], ["Si", 0.3857, 0.9048, 0.3219], ["O", 0.9372, 0.3107, 0.2117], ["O", 0.1118, 0.6334, 0.477], ["N", 0.1858, 0.5234, 0.7372], ["O", 0.4203, 0.1195, 0.8006], ["O", 0.0197, 0.7312, 0.5481], ["N", 0.5512, 0.2126, 0.2225], ["O", 0.1714, 0.5656, 0.8303], ["Si", 0.4189, 0.6287, 0.649], ["O", 0.9208, 0.6945, 0.461], ["Si", 0.0137, 0.7807, 0.601], ["Si", 0.8619, 0.774, 0.339], ["O", 0.2919, 0.3625, 0.8694], ["Si", 0.1471, 0.2403, 0.8477], ["O", 0.9286, 0.9096, 0.3051], ["O", 0.795, 0.3469, 0.5966], ["O", 0.5583, 0.2919, 0.3181], ["O", 0.0439, 0.4427, 0.5655], ["N", 0.2318, 0.3597, 0.5756], ["O", 0.8737, 0.2721, 0.9014], ["O", 0.9173, 0.3283, 0.3061], ["Si", 0.3084, 0.1671, 0.7907], ["O", 0.1166, 0.3173, 0.8047], ["O", 0.5703, 0.4616, 0.2509], ["O", 0.7169, 0.8978, 0.2647], ["O", 0.7456, 0.6866, 0.2137], ["O", 0.6583, 0.8057, 0.8358], ["O", 0.7013, 0.6996, 0.7634], ["N", 0.8048, 0.4575, 0.3585], ["Si", 0.9177, 0.1947, 0.6499], ["Si", 0.8608, 0.1413, 0.8741], ["N", 0.0518, 0.6018, 0.6784], ["O", 0.2271, 0.8061, 0.3162], ["O", 0.8256, 0.2273, 0.5235], ["Si", 0.6592, 0.8057, 0.5165], ["O", 0.7822, 0.1892, 0.668], ["O", 0.9393, 0.3936, 0.7823], ["O", 0.5603, 0.3987, 0.4004], ["O", 0.5288, 0.7898, 0.4893], ["O", 0.3145, 0.7701, 0.691], ["O", 0.5088, 0.7731, 0.6237], ["O", 0.626, 0.7038, 0.5613], ["O", 0.0111, 0.958, 0.4537], ["O", 0.0127, 0.1595, 0.8802], ["Si", 0.3612, 0.3713, 0.6033], ["O", 0.9125, 0.163, 0.595], ["Si", 0.8798, 0.8061, 0.4466], ["O", 0.0156, 0.5829, 0.2973], ["O", 0.4727, 0.8289, 0.3096], ["H", 0.6128, 0.2549, 0.1939], ["H", 0.9441, 0.3978, 0.2091], ["H", 0.8001, 0.7833, 0.2117], ["H", 0.4565, 0.1874, 0.2113], ["H", 0.0693, 0.9398, 0.8731], ["H", 0.7969, 0.2852, 0.898], ["H", 0.9592, 0.7921, 0.8726], ["H", 0.4147, 0.726, 0.906]]}, "definitions": "The barrier for holes is the channel's valence edge less the insulator's, and that for electrons is the insulator's conduction edge less the channel's. By our own rule, the glass's valence edge passes over one filled level for every 20 anions, which in oxides usually puts it 0.2 to 0.7 eV under the highest, and with nitrogen can put it further. Its conduction edge passes over up to as many empty levels that are spread over fewer than ten atoms.", "run_times": ["r²SCAN and HSE06 on the channel in our DFT code, 2 runs (3 to 12 atoms): 24 to 45 s each on 16 vCPUs (AMD EPYC, Intel Xeon).", "melt, quench and vibrations of the glass with PET-MAD, 6 runs (119 atoms): 1,652 to 2,579 s each on 4 vCPUs (AMD EPYC).", "r²SCAN relaxation of the glass in our DFT code, 6 runs (119 atoms): 101 to 241 s each on 16 vCPUs (AMD EPYC, Intel Xeon).", "levels of the glass in our DFT code, once with HSE06 and twice with dielectric-dependent PBE0, 6 runs (119 atoms): 208 to 285 s each on 16 vCPUs (AMD EPYC).", "melt and quench of the film with PET-MAD, 16 runs (151 atoms): 2,203 to 2,420 s each on 4 vCPUs (AMD EPYC).", "relaxation of the sheet on the film with PET-MAD and D3, 16 runs (187 atoms): 458 to 989 s each on 4 vCPUs (AMD EPYC).", "r²SCAN+rVV10 relaxation of the stack in our DFT code, 16 runs (187 atoms): 73 to 184 s each on 16 vCPUs (AMD EPYC, Intel Xeon)."]}